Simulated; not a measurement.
{"formula": "BeS", "space_group": "P4_2/mnm", "property": "band gap under pressure", "method": {"name": "r²SCAN, from cells of slightly less and more volume with the shape and atoms relaxed, at 0 K", "program": "dft", "known_error": "In our tests of r²SCAN on nine mostly stiff crystals without moments, the gap's dE/d ln V was on average 1.0 eV from the measured one and its dE/dP 7 meV per GPa, though a soft crystal's error per GPa can be many times that."}, "notes": ["The remaining notes are on the crystal's structure and ground state.", "The gap in r²SCAN is typically 20 to 30% too narrow, by our tests."], "structure": {"cell": {"a": 5.907, "c": 3.46}, "sites": [["Be", "4f", 0.1689, 0.1689, 0], ["S", "4g", 0.1913, 0.8087, 0]], "relaxed_in": "r²SCAN", "starting_structure": "a calculated one from the Alexandria database"}, "values": {"gap_slope_with_pressure_meV_per_GPa": -39.1, "gap_slope_with_log_volume_eV": 3.5, "least_direct_gap_slope_with_log_volume_eV": 2.89, "hydrostatic_bulk_modulus_GPa": 89.4}, "measured": ["Measured on BeS (F-43m): bulk modulus 105 GPa."], "ground_state": {"method": "r²SCAN", "program": "dft", "energy_above_hull_meV_per_atom": 59, "band_gap_eV": 3.73, "magnetic_order": "none"}, "notes_on_the_results": {"notes": ["With 2% less and more volume (steps of 0.02 in ln V), and the shape and atoms relaxed, the pressure changes by +1.86 and −1.72 GPa, which is a bulk modulus of 89.4 GPa. Each 1% of volume changes a by 0.37% and c by 0.25%.", "The r²SCAN gap changes by −71 meV when squeezed and by +69 meV when stretched, so dE/d ln V is 3.50 eV and dE/dP is −39.1 meV per GPa.", "The least direct gap changes by −59 meV when squeezed and by +57 meV when stretched, so its dE/d ln V is 2.89 eV and its dE/dP is −32.3 meV per GPa.", "The remaining notes are on the crystal's structure and ground state.", "The crystal lies 59 meV per atom above another structure of this formula, a measured one (COD 9008836) in space group F-43m."]}, "run_times": {"this_property": ["r²SCAN relaxation in a fixed cell, 5 runs (8 atoms, 300 k-points): from 6 s (1 step) to 11 s (4 steps) on 4 vCPUs (AMD EPYC), summing to 40 s.", "r²SCAN single point with band energies, 3 runs (8 atoms, 72 k-points, bands at 42 k-points): 6 s each on 4 vCPUs (AMD EPYC), summing to 18 s.", "Together these used 3.9 vCPU-minutes."]}}